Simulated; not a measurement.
{"formula": "LiBa3NbO6", "space_group": "R-3c", "property": "spin–orbit splittings at the band edges", "method": {"name": "r²SCAN with spin–orbit coupling", "program": "dft", "known_error": "In our tests on 11 semiconductors with no atom heavier than tellurium, r²SCAN's split-off energies were typically 5% under the measured ones (in Carrier and Wei, arXiv:cond-mat/0403409), while its gaps are usually too narrow, and its spin splittings have had only one test against measurement (Sakano et al., arXiv:1205.3005)."}, "notes": ["The bands, and so the gap, were made self-consistent with spin–orbit coupling, with no atom moved.", "The crystal has an inversion, which with time reversal keeps every level twofold, so no band's spins are split.", "Coordinates of k are in the reciprocal axes of the conventional cell.", "The remaining notes are on the crystal's structure and ground state.", "In a wide-gap oxide of Ti, V, Nb, Ta, Mo or W, the gap in r²SCAN is typically 0 to 15% below the measured edge of absorption, by our tests."], "structure": {"cell": {"a": 10.324, "c": 11.508}, "sites": [["Li", "6a", 0, 0, 0.25], ["Ba", "18e", 0.3529, 0, 0.25], ["Nb", "6b", 0, 0, 0], ["O", "36f", 0.0205, 0.1665, 0.3971]], "relaxed_in": "r²SCAN", "starting_structure": "a guess, made by putting other elements into another crystal's structure, and relaxing or resizing it with learned potentials"}, "values": {"r²SCAN_gap_without_the_coupling_eV": 3.57, "r²SCAN_gap_with_the_coupling_eV": 3.57, "valence_top_at": "near k = (0, 0.33, 0.92)", "conduction_bottom_at": "zone-boundary point k = (0.5, 0.5, 0)", "valence_spin_splitting_meV": 0, "valence_spin_splitting_coefficient_α_eV_Å": 0, "conduction_spin_splitting_meV": 0, "conduction_spin_splitting_coefficient_α_eV_Å": 0}, "ground_state": {"method": "r²SCAN", "program": "dft", "energy_above_hull_meV_per_atom": 0, "magnetic_order": "none"}, "notes_on_the_results": {"notes": ["Without the coupling, neither edge is a threefold level that lies clear of the other bands, so no split-off energy is given."]}, "run_times": {"this_property": ["r²SCAN+SOC single point with band energies (22 atoms, 32 k-points, with a search for the band edges over many further k-points): 24 s on 16 vCPUs (Intel Xeon)."]}}